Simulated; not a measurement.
{"fragment": "C2H5", "formula": "C2H5", "covered_by": "dmpd*, 2 in the cell, or 1.3 a nm²", "abbreviations": {"dmpd": "2,4-dimethylpentadienyl, C7H11"}, "face": "Ru(0001)", "about": "Part of a network of reactions for the thermal atomic layer deposition of Ru on itself. The slab was cut from the crystal at rev-vdW-DF2's lattice (a = 2.711, c = 4.276 Å), and is 6.4 Å thick, with its lowest 50% of atoms held. In rev-vdW-DF2's tests of this slab with Cl, CO and an adatom, a finer k-mesh than the energies' moved an energy of adsorption by up to 0.01 eV (0.5%), a wider cell (where the site was the same) by 0.01 eV (0.6%), and more held layers by 0.07 eV (3.3%), where the percentages are of those energies' mean size.", "method": "Plane-wave PAW DFT in our DFT code. rev-vdW-DF2 made the structures and vibrations, from starts that learned potentials proposed, and r²SCAN+rVV10, optB88-vdW and RPBE are single points on those structures. optB88-vdW is close kin to rev-vdW-DF2, so their agreement shows little. RPBE has no dispersion, so it binds large fragments too weakly, to the slab and to each other. A star marks what is adsorbed. Energies are electronic, with no zero-point energy unless they say so. PET-MAD ran with D3 dispersion. The slab is Ru100, with its lowest 50 atoms held, in a cell of 1.59 nm² by 25 Å, with a dipole correction. Its k-mesh is 2×2 shifted for structures and 3×3 shifted for energies, which are extrapolated from a Gaussian smearing of 0.2 eV. Each energy had a search for lower electronic states. rev-vdW-DF2's also tested for a magnet, and the other methods have spin only where it found one. In a bond or a structure the slab's atoms are marked (s) and the layer's (l), and z is from the slab's highest atom under the layer alone. Atoms count as bonded within 1.22 times the sum of their covalent radii plus 0.1 Å, and hollows of different stacking aren't told apart. Wavenumbers are with the slab held still, so by the reduced mass the stretch of a bond to one of its atoms is too low, by up to about half where that atom is much the lighter. The layer is held still too, so the stretch of a heavy atom's bond to one of its light atoms can be several times too low. The layer's copies are spectators, and whatever the equation names is added to them. Every structure has that same count, which stay whole on the slab but are arranged anew, and its energy is taken against the layer alone, as its own search arranged it, which needn't be the lowest way. What is added can squeeze the spectators into the rest of a small cell, which can cost more than on a wide face at this coverage. Only a metal atom that is added, bare or in a complex, may bond to spectators, and not if one of its ligands is their like. Any other bond to one counts as another species, and so as another step. Whether such a layer would form, or last at a process's temperature, isn't tested here.", "the_layer_alone_in_rev-vdW-DF2": {"copies_by_their_bonds": {"C to 1 Ru (×3); C to 3 Ru (×2); H to 1 Ru": 2}}, "known_errors": ["Against 9 binding energies of H, O and small molecules on Ru, Rh and Ir, derived from measurements, the mean absolute error was 0.33 eV (29% of the mean size) in rev-vdW-DF2, 0.49 (43%) in r²SCAN+rVV10, 0.33 (29%) in optB88-vdW and 0.29 (25%) in RPBE. In rev-vdW-DF2, all of them were too strong. RPBE's error is mostly that of NH₃ and two alkanes, which it binds too weakly or not at all. In rev-vdW-DF2, 7 differences between them of over 0.2 eV (0.61 on average) were 25% off, and 100% had the right sign. So rev-vdW-DF2 missed our pass mark (0.2 eV and 25%, with differences under 50% off and 85% right in sign). Trends between faces are barely tested. No measured case had a halogen, a precursor or a large ligand, or was on Mo or a compound.", "That check is of clean faces. Among spectators only two values were checked, water's binding among O on Ru and CO's barrier to burning among O on Rh (with 0.44 of a layer, against the measured 0.5), and the mean absolute error was 0.18 eV (20% of the mean size) in rev-vdW-DF2, 0.33 (37%) in r²SCAN+rVV10, 0.18 (21%) in optB88-vdW and 0.27 (30%) in RPBE. These are too few for a pass.", "A lower arrangement may exist. A fragment that is no step's reactant has seldom had such a start.", "Of 161 random states and tops on covered faces, a search twice as long from another seed found one lower by over 0.1 eV for 29 (18%), by 1.12 eV at most, and only a higher one for 25. It found one for 1 of the 2 that had none.", "In 14 random cases with no spin in the narrower cells, VASP's r²SCAN+rVV10 gave the saddles' heights over their two ends within 0.008 eV of this program's on average (1.0% of their mean size), and 0.04 eV at worst."], "search": "The learned potential PET-MAD relaxed 73 starts, and then 32 changes to the lowest. Some were set aside, as a spectator broke up (6 starts); it bonded to a spectator (2 starts); it broke up (2 starts). Another learned potential relaxed the lowest again. DFT relaxed 4 of the proposed structures.", "reaction": "2 CH4(g) → C2H5* + 1.5 H2(g)", "its_energy_eV": {"covered": {"rev-vdW-DF2": 0.91, "r²SCAN+rVV10": 0.9, "optB88-vdW": 0.98, "RPBE": 1.86, "range": "0.96 eV, 83% of their mean size (0.08 eV without RPBE)", "signs": "agree"}, "clean": {"rev-vdW-DF2": 0.74, "r²SCAN+rVV10": 0.72, "optB88-vdW": 0.82, "RPBE": 1.64}}, "rise_from_the_clean_face_eV": {"rev-vdW-DF2": 0.17, "r²SCAN+rVV10": 0.18, "optB88-vdW": 0.15, "RPBE": 0.22, "range": "0.07 eV, 39% of their mean size (0.03 eV without RPBE)", "signs": "agree"}, "in_rev-vdW-DF2": {"bonded": "C to 3 Ru; H to 1 Ru (×2)", "bonded_on_the_clean_face": "C to 3 Ru; H to 1 Ru (×2)", "bonds_to_the_slab_Å": {"C1–Ru(s)": [2.18, 2.34, 2.35], "H2–Ru(s)": [1.93], "H3–Ru(s)": [1.91]}, "own_bonds_Å": {"C1–H2": 1.17, "C1–H3": 1.17, "C1–C4": 1.54, "C4–H5": 1.1, "C4–H6": 1.1, "C4–H7": 1.1}, "bader_charge_e": -0.32, "bader_charges_e": {"C1": -0.31, "H2": -0.03, "H3": -0.03, "C4": 0.04, "H5": 0.0, "H6": 0.01, "H7": -0.01}, "work_function_eV": {"the_layer_alone": 3.85, "with_it": 3.67}, "wavenumbers_cm-1": "98 128 195 200 305 329 576 943 972 975 1121 1334 1366 1399 1423 1431 2192 2238 2900 2978 3011", "to_the_nearest_spectators_Å": ["H5–H(l) 2.66", "H5–H(l) 2.71"], "structure_Å": "C1 0.00 0.00 1.58; H2 -1.08 -0.42 1.75; H3 -0.18 1.15 1.74; C4 0.74 -0.40 2.87; H5 0.86 -1.49 2.92; H6 1.73 0.06 2.90; H7 0.18 -0.08 3.77; Ru(s) -1.46 -0.73 -0.11; Ru(s) 1.23 -0.72 -0.07; Ru(s) -0.09 1.63 -0.10; H(l) -0.13 -3.81 2.08; H(l) 3.18 -2.87 2.68"}, "notes": ["Some of the clean face's values are from a cell of another width."], "run_times": ["a search for a fragment's layers with the learned potential PET-MAD (244 atoms): 5,777 s on 16 vCPUs (AMD EPYC).", "anneals by molecular dynamics, and relaxations with a learned potential, and not DFT (136 atoms): 109 s on one shared H100.", "relaxations with a learned potential, and not DFT, 2 runs (136 to 143 atoms): 1 to 2 s each on one shared H100.", "rev-vdW-DF2 relaxation of a slab in our DFT code, 8 runs (136 to 143 atoms): 228 to 364 s each on 16 vCPUs (AMD EPYC, Intel Xeon).", "rev-vdW-DF2 single point on a slab in our DFT code, with a search for lower electronic states, 5 runs (136 to 143 atoms): 92 to 1,282 s each on 16 vCPUs (AMD EPYC, Intel Xeon).", "a search for a fragment's poses with the learned potential PET-MAD (107 atoms): 191 s on 16 vCPUs (AMD EPYC).", "a search for a fragment's poses among spectators with the learned potential PET-MAD (143 atoms): 441 s on 16 vCPUs (AMD EPYC).", "r²SCAN+rVV10 single point on a slab in our DFT code, with a search for lower electronic states, 2 runs (136 to 143 atoms): 489 to 1,455 s each on 16 vCPUs (AMD EPYC, Intel Xeon).", "optB88-vdW single point on a slab in our DFT code, with a search for lower electronic states, 2 runs (136 to 143 atoms): 145 to 286 s each on 16 vCPUs (AMD EPYC, Intel Xeon).", "RPBE single point on a slab in our DFT code, with a search for lower electronic states, 2 runs (136 to 143 atoms): 117 to 169 s each on 16 vCPUs (AMD EPYC).", "rev-vdW-DF2 force constants of an adsorbate by finite differences in our DFT code, 2 runs (143 atoms): 614 to 940 s each on 16 vCPUs (AMD EPYC)."]}